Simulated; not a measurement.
{"formula": "MoS2", "space_group": "R3m", "property": "point defect", "of": {"defect": "Cl on S's site", "site": ["S", "3a", 0, 0, 0.417]}, "method": {"name": "HSE06 supercell at one k-point, with the atoms relaxed from where r²SCAN+rVV10 left them after a search in PBEsol, and corrected for its size, with r²SCAN+rVV10's changes of energy in a larger supercell of 96 atoms", "program": "VASP 6.6.1, with our DFT code for the band gap and the permittivities, our DFT code for the step to the valence-band top and the gap's change on relaxing, and pydefect 0.10.1 for the correction", "known_error": "Twenty donors' levels were 0.13 eV from measured ones on average, but the eight deeper than 0.1 eV were 0.3 off and the worst 1.2; those tests had no larger supercell and no relaxation in the hybrid. Any check of this hybrid's levels against measurement, here or in the notes, used r²SCAN's step from the supercell's highest filled level to the valence-band top. None was repeated with the hybrid's own step, which is used here. That step is calculated in our DFT code, and is taken to be the same in VASP."}, "notes": ["Only the nearest neighbours are listed, so longer bonds may be left out. An element's sites are numbered in the order in which the structure lists them."], "caution": "The crystal's structure or ground state is in some doubt; see the notes after the results.", "structure": {"cell": {"a": 3.175, "c": 18.582}, "sites": [["Mo", "3a", 0, 0, 0], ["S", "3a", 0, 0, 0.2497], ["S", "3a", 0, 0, 0.417]], "relaxed_in": "r²SCAN+rVV10", "starting_structure": "a measured one from the Crystallography Open Database"}, "values": {"host_band_gap_eV": 1.28, "stable_charges": [1, 0], "transition_levels": [{"charges": "+1/0", "above_valence_band_eV": 0.87, "below_conduction_band_eV": 0.41}], "capture_of_a_carrier": {"charge_before": 0, "captures": "hole", "zero_phonon_line_eV": 0.87, "relaxation_energy_eV": 0.18, "mean_phonon_energy_meV": 31, "huang_rhys_factor": null, "classical_barrier_to_nonradiative_capture_eV": null, "emission_peak_if_radiative_eV": 0.69, "emission_width_at_300_K_eV": 0.24}}, "ground_state": {"method": "r²SCAN+rVV10", "program": "our DFT code", "energy_above_hull_meV_per_atom": 0, "magnetic_order": "none"}, "notes_on_the_results": {"notes": ["Charges from +1 to −1 were calculated, in a supercell of 48 atoms whose images lie 9.6 Å apart. There, at one mean-value k-point, away from Γ, VASP relaxed 18 defect structures with PBEsol, and then, with r²SCAN+rVV10, the best at each charge that the defect held. A relaxation stops, often at its first step in the second functional, once it is predicted to gain under 4 meV more in the first or 8 meV in the second, and that gain is counted. One that runs out of steps may have up to 50 meV left. The size correction (after Kumagai and Oba) uses a static permittivity of 5.9 to 15.0 by axis. Each of two sites of S had its own search through the charges. The numbers here are for the site S2, on which the defect costs least in r²SCAN+rVV10, to within 0.05 eV, at a charge of 0.", "VASP then relaxed the perfect cell and three of the defect's structures in HSE06, on the same lattice but without dispersion forces. The perfect cell's atoms moved by up to 0.02 Å, which gained 0.16 eV, and the defect's structures were given the same moves beforehand. The valence-band top is the perfect cell's highest level, moved by HSE06's own step from its k-point to the true top. The gap of 1.28 eV is HSE06's by our DFT code on r²SCAN's structure, less the 0.14 eV by which relaxing narrowed it in the crystal's own cell. The step from the perfect cell's highest filled level to the valence-band top is 0.59 eV, by two HSE06 runs in our DFT code: the relaxed perfect supercell at its one k-point, and the crystal's own cell on a k-mesh, with its atoms given that part of the supercell's moves which keeps the crystal's symmetry. Having only one k-point shifts that level, usually downwards through the exact exchange, and counting the step from it cancels that error.", "With r²SCAN+rVV10, VASP also relaxed the states that are stable or nearly so in a larger supercell, of 96 atoms whose images lie 12.7 Å apart, and corrected them likewise. That changed their energies by +0.06 eV at +1, +0.06 eV at 0 and +0.13 eV at −1. HSE06 wasn't run in that cell, and its energies at those charges are given the same changes.", "As the Fermi level rises through the gap, the defect's charge goes from +1 to 0. (+1/0) lies 0.87 eV above the valence-band top and 0.41 eV below the conduction-band bottom. No negative state was found to be stable in the gap (though the crossing (0/−1) lies only 0.20 eV inside the conduction band).", "Counting from the valence-band top, the study from r²SCAN+rVV10's energies, in HSE06's gap of 1.42 eV on r²SCAN's structure, has (+1/0) at 0.97 eV.", "At a charge of +1, it has 3 Mo at 2.44 Å, where S had 3 Mo at 2.39 Å. At a charge of 0, with one unpaired electron and 47% of the atoms' spin on one Mo, it has 3 Mo at 2.46 to 2.66 Å, where S had 3 Mo at 2.39 Å.", "The defect's own relaxation in HSE06 gained 0.00 eV at +1, 0.02 eV at 0 and 0.03 eV at −1.", "At a charge of 0 the defect can capture a hole from the valence-band top, which frees 0.87 eV. The atoms then move, by 1.4 amu^½ Å in mass-weighted distance, and give 0.18 eV to phonons, so the emission peaks at 0.69 eV. By the forces that set off that motion, the phonons' mean energy is 31 meV. That makes the band 0.18 eV wide at half its height in the cold, and 0.24 eV at 300 K. The classical barrier to capture and the Huang–Rhys factor are too sensitive to the small forces that were left on the initial structure to be given. Any error in HSE06's gap passes into these energies. Stiff modes rule the phonons' mean energy, so a Huang–Rhys factor made from it would be a lower bound. In our one test, HSE06 put the emission of C in GaN 0.6 eV too low.", "The levels on the other site are only for information, and are from r²SCAN+rVV10's energies in the first supercell, counted from HSE06's valence-band top. On S1 it costs as much in mid-gap, and has (+1/0) at 0.99 eV; (0/−1) at 1.41 eV.", "The remaining notes are on the crystal's structure and ground state.", "At its size, the gap in r²SCAN+rVV10 is typically 20 to 40% too narrow, by our tests, and can be under half the real one."]}, "run_times": {"this_property": ["Our DFT code, r²SCAN single point, 2 runs (3 atoms): 2 s (196 k-points) and 3 s (722 k-points) on 4 vCPUs (AMD EPYC).", "Our DFT code, r²SCAN single point with band energies, 3 runs (3 atoms): from 6 s (196 k-points, bands at 38 k-points) to 9 s (196 k-points, bands at 151 k-points) on 4 vCPUs (AMD EPYC), summing to 23 s.", "Our DFT code, HSE06 single point with band energies (3 atoms, 432 k-points, bands at 2 k-points): 18 s on 16 vCPUs (AMD EPYC).", "Our DFT code, r²SCAN DFPT Γ-point phonons, permittivity and Born charges with their ground state (3 atoms, 338 k-points, further k-points of its own for the field's response): 28 s on 4 vCPUs (AMD EPYC).", "pydefect, finite-size charge corrections, 22 runs: 2 to 4 s each on 4 vCPUs, summing to 49 s.", "Our DFT code, HSE06 single point of the perfect supercell for the step to the valence-band top (48 atoms, 1 k-point): 14 s on 16 vCPUs (Intel Xeon).", "Our DFT code, HSE06 single point with band edges, on the relaxed atoms, for the step to the valence-band top (3 atoms, 324 k-points): 12 s on 16 vCPUs (Intel Xeon).", "Our DFT code, HSE06 single point with band edges for the step to the valence-band top (3 atoms, 324 k-points): 8 s on 16 vCPUs (Intel Xeon).", "Its runs, timed or not, include those on the perfect crystal, and the semilocal search for the defect's structures."]}}